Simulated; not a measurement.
{"step": "Rh(CH2CHCH2)2* → Rh(CH2CHCH2)* + CH2CHCH2*", "face": "MnP-type RhSi(011)", "about": "Part of a network of reactions for the thermal atomic layer deposition of RhSi on itself. The slab was cut from the crystal at rev-vdW-DF2's lattice (a = 5.570, b = 3.107, c = 6.393 Å), and is 7.0 Å thick, with its lowest 50% of atoms held and Si outermost. In rev-vdW-DF2 it had the lowest surface energy of 38 endings of 9 low-index faces that aren't polar, each in its smallest cell, at chemical potentials midway between those of the film's equilibria with its two neighbouring solids. In rev-vdW-DF2's tests of this slab with Cl, CO and an adatom, a finer k-mesh than the energies' moved an energy of adsorption by up to 0.02 eV (1.2%), and more held layers by 0.05 eV (3.8%), where the percentages are of those energies' mean size. The film is taken to be this form of the crystal, though it may grow in another, or be amorphous.", "method": "Plane-wave PAW DFT in our DFT code. rev-vdW-DF2 made the structures and vibrations, from starts that learned potentials proposed, and r²SCAN+rVV10, optB88-vdW and RPBE are single points on those structures. optB88-vdW is close kin to rev-vdW-DF2, so their agreement shows little, and RPBE has no dispersion, so it binds large fragments too weakly. A star marks what is adsorbed. Each fragment is alone in its cell on a clean face, where a film that grows is crowded and rough. Energies are electronic, with no zero-point energy unless they say so. The slab is Rh48Si48, with its lowest 48 atoms held, in a cell of 1.58 nm² by 25 Å, with a dipole correction. Its k-mesh is 2×2 shifted for structures and 2×2 shifted for energies, which are extrapolated from a Gaussian smearing of 0.2 eV. Each energy had a search for lower electronic states. rev-vdW-DF2's also tested for a magnet, and the other methods have spin only where it found one. Wavenumbers are with the slab held still, so by the reduced mass the stretch of a bond to one of its atoms is too low, by up to about half where that atom is much the lighter. Reactants and products are each at their lowest found, and apart, from runs that aren't among those timed here. Atoms count as bonded within 1.22 times the sum of their covalent radii plus 0.1 Å, and hollows of different stacking aren't told apart.", "search": "The learned potential PET-MAD began 32 scans, and refined the lowest, which it also tried at 24 other places. Another learned potential climbed from 32 copies of the lowest tops. DFT tried 3 of the lowest paths, and a lower one may exist. Moves between sites and conformers are taken to be faster than the step. One calculator jumped between all these structures, which is the likely cause of any warning on its trajectory's energy.", "known_errors": ["Against 15 barriers of small molecules on Ru, Rh, Ir and NiAl, derived from measurements (three are those of functionals that match molecular beams, one of them RPBE), the mean absolute error was 0.41 eV (46% of the mean size) in rev-vdW-DF2, 0.50 (55%) in r²SCAN+rVV10, 0.35 (39%) in optB88-vdW and 0.16 (18%) in RPBE. On average rev-vdW-DF2 put the 7 from the gas 0.56 eV (77%) too low, the 5 splittings on the surface 0.29 eV (31%) too low and the 3 recombinations 0.28 eV (22%) too high. In rev-vdW-DF2, 29 differences between them of over 0.2 eV (0.87 on average) were 58% off, and 86% had the right sign. So rev-vdW-DF2 missed our pass mark (0.2 eV and 25%, with differences under 50% off and 85% right in sign). RPBE met it. Trends between faces are barely tested. No measured case had a halogen, a precursor or a large ligand, or was on Mo or a silicide.", "In all 26 whole reactions that were checked against tabulated enthalpies (of metal halides, carbonyls and RuO₄), all four methods put the way from the gaseous precursor to the film too far uphill, by a mean 1.6 to 1.9 eV a molecule (47% to 57% of the mean size). Their spread doesn't show this error, and how it's shared among the steps is unknown.", "A random 162 steps were searched again on PET-MAD alone, about three times as hard and from another seed. In rev-vdW-DF2 its top was over 0.1 eV lower (about 14% of a typical barrier) in 24, and that much higher in 11. Only 10 of the lower ones were converged saddles that lead to the products, and those were at most 0.5 eV lower.", "As a test of the program alone, VASP made r²SCAN+rVV10 single points on the same structures for 1099 steps of smaller fragments without spin. Its barriers differed from our DFT code's by a mean 0.004 eV (0.6% of their mean size), and by at most 0.03."], "outcome": "The top is a saddle that was converged on DFT's forces, with a negative curvature along its mode. DFT relaxations from its two sides gave the structures before and after it. Those could stop at 0.05 eV/Å, so either may be a shelf and no true minimum.", "top_above_the_reactants_eV": {"rev-vdW-DF2": 0.49, "r²SCAN+rVV10": 0.57, "optB88-vdW": 0.44, "RPBE": 0.38, "range": "0.19 eV, 40% of their mean size (0.13 eV without RPBE)"}, "reaction_energy_eV": {"rev-vdW-DF2": -0.46, "r²SCAN+rVV10": -0.47, "optB88-vdW": -0.49, "RPBE": -0.77, "range": "0.31 eV, 57% of their mean size (0.03 eV without RPBE)", "signs": "agree"}, "rates": {"about": "By transition-state theory, at kT/h over the highest in free energy of the top and the two sides, with no tunnelling, diffusion or count of equivalent paths. Where two fragments meet, a constant is per site, and is to be multiplied by both coverages. The adsorbate's atoms vibrate harmonically on a rigid slab, with imaginary modes and those under 50 cm⁻¹ raised to that, which understates the entropy of what is loosely bound.", "°C": [200, 300, 400], "forward": {"rev-vdW-DF2_zero_point_change_to_the_top_eV": -0.09, "rev-vdW-DF2_prefactor_over_the_top_at_300_°C_per_s": "1.6e+13", "log10_rate_constant_per_s": {"rev-vdW-DF2": [8.9, 9.7, 10.3], "r²SCAN+rVV10": [8.0, 9.0, 9.7], "optB88-vdW": [9.3, 10.1, 10.6], "RPBE": [10.0, 10.7, 11.1], "range": [2.0, 1.7, 1.4], "range_without_RPBE": [1.3, 1.1, 0.9]}}, "backward": {"rev-vdW-DF2_zero_point_change_to_the_top_eV": -0.06, "rev-vdW-DF2_prefactor_over_the_top_at_300_°C_per_s": "1.0e+12", "log10_rate_constant_per_s": {"rev-vdW-DF2": [2.5, 4.2, 5.4], "r²SCAN+rVV10": [1.6, 3.4, 4.7], "optB88-vdW": [2.7, 4.3, 5.5], "RPBE": [0.4, 2.5, 3.9], "range": [2.3, 1.8, 1.6], "range_without_RPBE": [1.1, 0.9, 0.8]}}}, "in_rev-vdW-DF2": {"apart": {"Rh(CH2CHCH2)2*": "Rh to 4 Rh and 2 Si; C to 1 Si (×2)", "Rh(CH2CHCH2)*": "Rh to 4 Rh and 2 Si", "CH2CHCH2*": "C to 1 Si (×2)"}, "along_the_path": {"before": {"eV_against_the_top_on_the_structures_mesh": -0.46, "parting_Rh1–C13_Å": 2.08, "bonded": "Rh to 3 Rh and 2 Si; C to 1 Si (×3)"}, "top": {"eV_against_the_top_on_the_structures_mesh": 0.0, "parting_Rh1–C13_Å": 2.65, "bonded": "Rh to 3 Rh and 2 Si; C to 1 Si (×3)"}, "after": {"eV_against_the_top_on_the_structures_mesh": -0.18, "parting_Rh1–C13_Å": 3.38, "bonded": "Rh to 4 Rh and 2 Si; C to 1 Si (×3)"}}, "at_the_top": {"bonds_to_the_slab_Å": {"Rh1–Si(s)": [2.46, 2.54], "Rh1–Rh(s)": [2.71, 2.77, 2.84], "C2–Si(s)": [1.94], "C10–Si(s)": [2.0], "C15–Si(s)": [2.0]}, "own_bonds_Å": {"Rh1–C5": 2.16, "C2–C5": 1.5, "Rh1–C7": 2.18, "C5–C7": 1.41, "C10–C13": 1.46, "C13–C15": 1.46}, "bader_charge_e": -1.69, "bader_charges_e": {"Rh1": -0.1, "C2": -0.58, "C5": -0.08, "C7": -0.11, "C10": -0.51, "C13": -0.07, "C15": -0.52}, "work_function_eV": {"clean": 4.84, "with_it": 4.36}, "d_band_centre_of_the_bonded_atoms_when_clean_eV": -2.07, "largest_move_of_a_slab_atom_Å": 0.39, "wavenumbers_cm-1": "287i 71 81 120 136 139 146 166 207 244 310 360 377 407 431 435 521 600 674 680 701 741 849 870 888 899 965 994 1008 1014 1056 1111 1144 1180 1214 1307 1362 1386 1389 1404 1468 2917 2940 2945 2990 3005 3013 3018 3020 3066 3098", "structure_Å": "Rh1 0.00 0.00 1.01; C2 2.40 -1.13 2.30; H3 2.43 -2.16 2.70; H4 3.36 -0.64 2.54; C5 1.20 -0.37 2.77; H6 0.54 -0.91 3.47; C7 1.03 1.02 2.63; H8 1.85 1.64 2.26; H9 0.31 1.55 3.26; C10 -2.68 1.33 2.18; H11 -3.74 1.52 2.41; H12 -2.03 2.04 2.70; C13 -2.29 -0.07 2.35; H14 -1.36 -0.29 2.88; C15 -3.24 -1.16 2.15; H16 -4.22 -0.94 2.60; H17 -2.87 -2.12 2.53; Si(s) 0.42 -0.05 -1.41; Rh(s) -1.89 -0.33 -1.00; Rh(s) -0.21 2.20 -0.55; Rh(s) 0.13 -2.35 -0.59; Si(s) 2.16 -1.19 0.38; Si(s) -2.47 1.72 0.23; Si(s) -3.72 -1.44 0.23"}}, "run_times": ["a search for a fragment's poses with the learned potential PET-MAD (113 atoms): 980 s on 16 vCPUs (AMD EPYC).", "a search for a step's saddles with the learned potential PET-MAD (113 atoms): 2,139 s on 16 vCPUs (AMD EPYC).", "rev-vdW-DF2 search for a saddle and its ends in our DFT code, with the learned potential PET-MAD choosing the steps, 2 runs (113 atoms): 325 to 4,787 s each on 16 vCPUs (AMD EPYC, Intel Xeon).", "rev-vdW-DF2 relaxation of a slab in our DFT code (96 atoms): 34 s on 16 vCPUs (AMD EPYC).", "rev-vdW-DF2 single point on a slab in our DFT code, with a search for lower electronic states, 3 runs (96 to 113 atoms): 30 to 420 s each on 16 vCPUs (AMD EPYC).", "r²SCAN+rVV10 single point on a slab in our DFT code, with a search for lower electronic states, 2 runs (96 to 113 atoms): 138 to 163 s each on 16 vCPUs (AMD EPYC).", "optB88-vdW single point on a slab in our DFT code, with a search for lower electronic states, 2 runs (96 to 113 atoms): 26 to 44 s each on 16 vCPUs (AMD EPYC).", "RPBE single point on a slab in our DFT code, with a search for lower electronic states, 2 runs (96 to 113 atoms): 19 to 26 s each on 16 vCPUs (AMD EPYC, Intel Xeon).", "searches for saddles and their ends with a learned potential, and not DFT (113 atoms): 14 s on one shared H100.", "rev-vdW-DF2 force constants of an adsorbate by finite differences in our DFT code, 3 runs (113 atoms): 787 to 892 s each on 16 vCPUs (AMD EPYC, Intel Xeon)."]}